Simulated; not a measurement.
{"formula": "Sc5Zn2Ga5", "space_group": "Immm", "property": "orbital make-up of the electronic states", "method": {"name": "r²SCAN, with Löwdin's projections of the states", "program": "our DFT code", "known_error": "In our tests on 61 crystals, our DFT code and VASP agreed within 0.05 eV on a centre and 1 point on a share nine times in ten, but another choice of orbitals often changes a share by 10 to 60% of itself, and typically moves a centre by 0.1 eV, or by 0.3 for an early metal's d and 0.7 for a metal's p."}, "notes": ["Our DFT code projects the states on free atoms' orbitals, made orthogonal by Löwdin's method, and our own script averages over energy, so counts and shares are approximate.", "A shell's centre is the mean energy of the middle 80% of its filled states, over all its element's atoms, and its marks are the means around their 10% and 90% points. Its count includes its share of the bonds, so a formally empty shell has one too.", "In our tests against measurement (in arXiv:1505.05245 and arXiv:2007.11150), r²SCAN put the d states of Zn and Cd 1.6 to 3.2 eV too high.", "Energies are from the Fermi level, and states are counted down to −17 eV. A shell may have gaps between its marks, so its centre is a mean and needn't be a level. Weight in a distant band can pull a mark far out, and the centre too.", "Densities of states are of both spins, and are converged to about 5%, except beside narrow peaks and in dips. Those at the Fermi level are averaged over about 0.1 eV, so beside a steep edge they take in its tail.", "The rest of the states lies in shells that aren't named, such as most elements' outer s, or in no orbital, as between the atoms. Most metals' empty p shells aren't projected on, so their neighbours' counts and shares take in part of that weight.", "The d shell of Sc is wide enough to take in part of the neighbours' states, so its weight in the filled states and at the Fermi level can be too high."], "caution": "The crystal's structure or ground state is in some doubt; see the notes after the results.", "values": {"filled_shells": {"Sc 3d": {"electrons_per_atom": 1.9, "centre_eV": -1.74, "lower_mark_eV": -5.6, "upper_mark_eV": -0.3}, "Zn 3d": {"electrons_per_atom": 9.9, "centre_eV": -7.75, "lower_mark_eV": -8.1, "upper_mark_eV": -7.4}, "Ga 4s": {"electrons_per_atom": 1.2, "centre_eV": -6.81, "lower_mark_eV": -9.1, "upper_mark_eV": -3.0}, "Ga 4p": {"electrons_per_atom": 2.8, "centre_eV": -2.66, "lower_mark_eV": -6.7, "upper_mark_eV": -0.8}}, "states_at_the_fermi_level_per_eV_per_atom": 0.39, "mean_states_per_eV_per_atom_in_ranges_from_the_fermi_level": {"−1.5 to 0 eV": 0.58, "−0.3 to 0 eV": 0.36, "0 to 0.3 eV": 0.44, "0 to 1.5 eV": 0.72}, "shares_at_the_fermi_level_percent": {"Sc 3d": 72, "Ga 4p": 16, "Ga 4s": 2, "Zn 3d": 1, "the rest": 8}, "states_at_the_fermi_level_per_eV_per_atom_of_its_element": {"Sc 3d": 0.68, "Zn 3d": 0.013, "Ga 4s": 0.022, "Ga 4p": 0.15}}, "structure": {"cell": {"a": 4.23, "b": 8.705, "c": 11.953}, "sites": [["Sc", "2a", 0, 0, 0], ["Sc", "8l", 0, 0.307, 0.1403], ["Zn", "4j", 0.5, 0, 0.1613], ["Ga", "2c", 0.5, 0.5, 0], ["Ga", "4h", 0, 0.2957, 0.5], ["Ga", "4i", 0, 0, 0.2679]], "relaxed_in": "r²SCAN", "starting_structure": "a calculated one from the Alexandria database"}, "ground_state": {"method": "r²SCAN", "program": "our DFT code", "energy_above_hull_meV_per_atom": 58, "magnetic_order": "none"}, "notes_on_the_results": {"notes": ["Within 1.5 eV of the Fermi level the density of states, per eV and atom and averaged over about 0.1 eV, is highest (1.11) at +1.40 eV. Within 1.5 eV of the Fermi level it is lowest (0.35) at −0.30 eV.", "The remaining notes are on the crystal's structure and ground state.", "The crystal's relaxation moved far from the starting structure.", "The crystal's relaxation began in space group C2/m with 12 atoms in the primitive cell, and ended within 0.03 Å of the higher symmetry of space group Immm."]}, "run_times": {"this_property": ["Our DFT code, r²SCAN single point with density of states (12 atoms, 9×9×9 k-mesh, 17×17×17 k-mesh for the density of states): 2.2 min on 16 vCPUs (AMD EPYC)."]}}